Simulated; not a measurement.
{"formula": "C12H8Cl2MnN4", "space_group": "P2_1/c", "property": "relaxed structure and formation energy", "method": {"name": "r²SCAN+rVV10", "program": "dft", "known_error": "On molecular and organic crystals with hydrogen in our tests, none with a Hubbard U, it put 14 formation energies 0.1 eV per atom below their measured enthalpies, and made volumes 5% too small, on average. Its competing phases and elements may have used one too. Put on one zero, their energies agreed within 0.13 meV per atom in nine of ten, but about one magnetic run in fifty ended in another state."}, "notes": ["DFT took every step of the relaxation. No distortion of lower symmetry was looked for, except any that an order of spins or orbitals brings, so the crystal may be unstable against one.", "The hull is built from a list of measured and predicted phases of these elements, in the same method. Most of those were relaxed by a learned potential and then loosely by DFT, which in a few left the potential's cell as it was.", "In our tests the cohesive energies of 22 transition metals missed by 0.4 eV per atom on average, and a compound carries its elements' errors in proportion.", "The formation energy leaves out zero-point energy, which matters with so much hydrogen.", "An organic compound can lie far above the hull and still keep, since its bonds change only over high barriers.", "The groups are judged by their atoms' distances, and leave out bonds to metals.", "A label such as C1 counts that element's sites, in the structure's order.", "The formation energy is relative to antiferromagnetic δ-Mn (lower in r²SCAN+rVV10 than its usual form), graphite, N₂ molecules, H₂ molecules and Cl₂ molecules.", "Our list of phases has no other structure of this formula, so none was compared.", "Its gap is called direct or indirect in the zone of the magnetic cell, which is twice as large as the crystal's primitive cell and folds its bands.", "Without a U, the gap in r²SCAN+rVV10 of a compound with moments on an open d shell can be several times too narrow.", "r²SCAN+rVV10 can choose the wrong magnetic order, or give one to a crystal that really has none."], "values": {"formation_energy_eV_per_atom": -0.098, "energy_above_hull_meV_per_atom": 274, "cohesive_energy_eV_per_atom": 5.15, "band_gap_eV": 1.84, "gap_is_direct": true, "least_direct_gap_eV": 1.84, "density_g_per_cm3": 1.79, "volume_Å3_per_atom": 11.51, "magnetic_order": "antiferromagnetic", "kind_of_order_is_decided_in_this_method": true, "net_moment_μB_per_formula_unit": 0.0, "covalent_groups_of_non_metals_per_formula_unit": {"C6H4N2": 2}, "dimensions_of_bonding": 1, "is_polar": false, "nearest_neighbours_Å": {"C–H": 1.08, "C–N": 1.16, "C–C": 1.38, "Mn–N": 2.3, "Mn–Cl": 2.51}, "neighbours": {"Mn": "2 N at 2.30 Å and 4 Cl (2 at 2.51 and 2 at 2.52 Å) [MnN₂Cl₄ octahedron]", "C1 and C2": "1 H at 1.08 Å and 2 C at 1.38 to 1.40 Å (C–C–C 118 to 119°)", "C3 and C4": "1 H at 1.08 Å, 1 N at 1.34 Å and 1 C at 1.38 to 1.40 Å (N–C–C 121 to 124°)", "C5": "3 C (2 at 1.40 and 1 at 1.42 Å)", "C6": "1 N at 1.16 Å and 1 C at 1.42 Å (N–C–C 177°)", "N1": "2 C at 1.34 Å (119° apart) and 1 Mn at 2.30 Å", "N2": "1 C at 1.16 Å", "H1, H2, H3 and H4": "1 C at 1.08 Å", "Cl": "2 Mn at 2.51 and 2.52 Å (92° apart)"}, "shortest_distances_of_other_pairs_Å": {"Mn–Mn": 3.62}, "lowest_mixture_of_other_formulas": [{"formula": "Mn(NH3)2Cl2", "space_group": "C2/m", "share_of_atoms": 0.407, "formation_energy_eV_per_atom": -0.808, "structure_is_from": "the Materials Project"}, {"formula": "C", "share_of_atoms": 0.407}, {"formula": "C3H6N6", "space_group": "P2_1/c", "share_of_atoms": 0.185, "formation_energy_eV_per_atom": -0.23}], "energy_above_that_mixture_meV_per_atom": 274}, "structure": {"cell": {"a": 3.616, "b": 15.152, "c": 11.341, "beta": 90.49}, "sites": [["Mn", "2a", 0, 0, 0], ["C", "4e", 0.0384, 0.2188, 0.3383], ["C", "4e", 0.0912, 0.7423, 0.2722], ["C", "4e", 0.11, 0.6777, 0.3584], ["C", "4e", 0.115, 0.07, 0.2662], ["C", "4e", 0.139, 0.131, 0.3586], ["C", "4e", 0.2701, 0.1064, 0.4727], ["N", "4e", -0.0047, 0.0937, 0.1591], ["N", "4e", 0.3786, 0.0906, 0.5666], ["H", "4e", 0.0667, 0.2322, 0.9071], ["H", "4e", 0.1769, 0.6907, 0.7913], ["H", "4e", 0.2185, 0.6923, 0.4455], ["H", "4e", 0.1971, 0.0018, 0.2788], ["Cl", "4e", 0.495, 0.0886, 0.902]], "relaxed_in": "r²SCAN+rVV10", "before_relaxation": {"source": "a measured one from the Crystallography Open Database", "space_group": "P2_1/c", "cell": {"a": 3.703, "b": 15.431, "c": 11.578, "beta": 91.44}, "sites": [["Mn", "2a", 0, 0, 0], ["C", "4e", 0.0394, 0.2179, 0.3268], ["C", "4e", 0.0674, 0.7403, 0.2831], ["C", "4e", 0.0735, 0.6756, 0.3665], ["C", "4e", 0.1212, 0.0704, 0.2616], ["C", "4e", 0.1319, 0.1329, 0.3473], ["C", "4e", 0.2479, 0.1094, 0.4616], ["N", "4e", 0.0178, 0.0929, 0.1556], ["N", "4e", 0.3578, 0.0909, 0.5516], ["H", "4e", 0.047, 0.2387, 0.8892], ["H", "4e", 0.1347, 0.6988, 0.8022], ["H", "4e", 0.1503, 0.6914, 0.446], ["H", "4e", 0.186, 0.0091, 0.278], ["Cl", "4e", 0.5, 0.0848, 0.9042]]}}, "measured": ["Measured at 298 K: a = 3.703 Å, b = 15.431 Å, c = 11.578 Å and β = 91.44° (Heine et al., CrystEngComm, 2019; COD 7232979). The relaxed volume is 6.0% smaller. In the measured cell, the relaxed fractional coordinates put every atom but H within 0.19 Å of its measured place, and every H within 0.26 Å. A measured place of H is often rough, above all where it was found with X-rays, which hardly see H and put it too near the atom that it is bonded to."], "notes_on_the_results": {"notes": ["Its volume ends 6% smaller than in the measured structure from which it began. The calculation leaves out thermal and zero-point expansion.", "Through its 2 N and 4 Cl, Mn shares edges with 2 Mn. That count leaves out C.", "The strongest bonds, judged by their lengths, form chains, and the shortest contact between those is H–H at 2.06 Å. Between atoms other than H it is N–N at 3.26 Å.", "Started from a learned potential's guess instead, DFT ends with 52 of the 54 atoms over 0.15 Å from the places that are given, by up to 1.65 Å for C, in a cell that is strained by up to 18%. That is 213 meV higher for all 54 atoms together, though on another k-mesh."]}, "run_times": {"relaxation_and_ground_state": ["The learned potential PET-OMat, first guess at the structure, which DFT may not use (54 atoms): 32 s on 4 vCPUs (AMD EPYC).", "r²SCAN+rVV10 single point, 18 runs (spin-polarised): from 12 s (54 atoms, 24 k-points, light settings) to 32 s (108 atoms, 10 k-points, light settings) on 16 vCPUs (AMD EPYC), summing to 5.7 min.", "r²SCAN+rVV10 relaxation, 9 runs (spin-polarised): from 27 s (54 atoms, 10 k-points, 8 steps) to 2.2 min (54 atoms, 28 k-points, 16 steps) on 16 vCPUs (AMD EPYC), summing to 8.7 min.", "r²SCAN+rVV10 single point with band energies, 2 runs (108 atoms, 32 k-points, spin-polarised): 93 s (bands at 24 k-points) and 3.7 min (bands at 68 k-points) on 16 vCPUs (AMD EPYC).", "Together these used 5.3 vCPU-hours."]}}